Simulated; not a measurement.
{"formula": "LaPdAl2", "space_group": "Cmcm", "property": "optical response and colour of a metal", "method": {"name": "r²SCAN", "program": "dft", "known_error": "In our tests on 21 metals, its reflectance near 633 nm missed the measured one by 4 percentage points in the median, but by 19 to 28 in copper, TiN and AuAl₂, and in an earlier test by 38 in VN."}, "notes": ["The spectrum is that of independent particles, without local fields or spin–orbit coupling. The free electrons' damping isn't calculated, but taken as 0.1 eV. The transitions between bands are smeared by 0.1 eV, and their lifetimes, which would smooth peaks and dips, are left out.", "A reflectance is a flat surface's at normal incidence, and the colour is that of its mirror reflection in daylight. They and ε are means over polarisations. The film is free-standing and has that mean ε, and the sunlight is AM1.5G. The sphere is far smaller than the wavelength, and a value for a range is a mean over photon energy.", "r²SCAN misplaces the f levels of La, so the transitions from or to them are unreliable.", "The lowest plasmon is taken as the first energy at which ε₁ rises through zero with an ε₂ under 2, or under 5 if that zero is sharp. The strongest peak of energy loss can lie far higher. Over 8 eV ε₁ often grazes zero, so the plasmon can be many eV wide, and another zero could have counted. Its energy hasn't been tested against measurement."], "caution": "The crystal's structure or ground state is in some doubt; see the notes after the results.", "values": {"unscreened_plasma_energy_of_free_electrons_eV": 3.98, "least_unscreened_plasma_energy_over_polarisations_eV": 2.85, "polarisation_of_plasmon_and_onset": "along c", "lowest_plasmon_eV": 12.56, "interband_onset_eV": null, "reflectance_percent": {"450 nm": 50, "550 nm": 52, "633 nm": 55, "650 nm": 57}, "permittivity_at_633_nm": {"ε1": -5.0, "ε2": 13}, "interband_ε2": {"0.5 eV": 43, "0.75 eV": 41, "1 eV": 36, "1.25 eV": 26, "1.5 eV": 19, "2 eV": 13, "3 eV": 7.1, "5 eV": 8.2}, "plasmonic_quality_−ε1/ε2_at_633_nm": 0.38, "colour_CIELAB": {"L*": 77, "a*": 0, "b*": 3, "C*": 3}, "sunlight_absorbed_by_an_opaque_piece_percent": 40, "daylight_through_a_10_nm_film_percent": 33, "width_of_hyperbolic_range_eV": 0.0, "absorption_of_a_small_sphere_in_water_um2_per_um3": {"400 to 700 nm": 26, "700 to 1350 nm": 5.9}, "mean_interband_ε2_from_800_to_2500_nm": 32}, "structure": {"cell": {"a": 4.421, "b": 18.089, "c": 4.387}, "sites": [["La", "4c", 0, 0.1076, 0.25], ["Pd", "4c", 0, 0.3221, 0.25], ["Al", "4c", 0, 0.4607, 0.25], ["Al", "4c", 0, 0.7505, 0.25]], "relaxed_in": "r²SCAN", "starting_structure": "a calculated one from the Alexandria database"}, "ground_state": {"method": "r²SCAN", "program": "dft", "energy_above_hull_meV_per_atom": 24, "magnetic_order": "none"}, "notes_on_the_results": {"notes": ["The free electrons' plasma energy is 3.98 eV (4.2 along a, 2.9 along b and 4.7 along c). The plasmon is given for light polarised along c, where the crystal conducts best. That polarisation's ε₁ first rises through zero at 3.68 eV, but with an ε₂ of 6.3 that is too damped to count as a plasmon. The lowest zero that is sharp, or has little loss, is the plasmon at 12.56 eV.", "For light polarised along c, the ε₂ of the transitions between bands is already over 1 at 0.3 eV, the lowest energy that is looked at, so no onset is given. A clear window, in which it stays under 1 just above the plasmon, is looked for only where the plasmon lies under 5 eV.", "At 633 nm, by axis, ε is −2.0 + 11i along a, −8.9 + 17i along b and −4.1 + 11i along c. Depending on the polarisation, it reflects 47% along a, 63% along b and 53% along c, a contrast of 16 points.", "The absorption of a small sphere of it in water has no strong, clear peak between 0.5 and 5 eV, but rises to 56 μm² per μm³ by 5 eV. The sphere's plasmon needs ε₁ near −3.5 and a small ε₂.", "From 4.55 eV to 5.18 eV, ε₁ is negative for one polarisation and positive for another, and that is the widest of several such stretches. But to count as hyperbolic it has to be larger in size than ε₂ in both, and no such range is 0.05 eV wide. Within that stretch it comes nearest at 4.83 eV, where ε is 1.6 + 8.3i along a, −1.7 + 8.9i along b and 0.37 + 7.5i along c.", "The remaining notes are on the crystal's structure and ground state.", "Another structure of this formula, one built by analogy with a form of LaPdIn₂, in space group Cmcm too but with its atoms arranged differently, lies 18 meV per atom below the crystal."]}, "run_times": {"this_property": ["r²SCAN single point with independent-particle optics (8 atoms, 360 k-points, 180-point k-mesh for the optics, 122 bands, k·p interpolation between the k-points): 86 s on 4 vCPUs (AMD EPYC)."]}}